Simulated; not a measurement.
{"film": "amorphous In–Ga–Zn oxide (In:Ga:Zn = 1:3:6)", "defect": "one added H", "method": "Plane-wave PAW DFT in VASP 6.6.1, with the potentials In_d, Ga_d_GW, Zn, O and H, at 450 eV, in a periodic amorphous cell of about 72 metal atoms, made self-consistent at the one k-point (¼, ¼, ¼). Each run begins with a rough one in PBEsol, which in a charged cell gives a BRMIX warning, as it starts from neutral atoms. Every run is a single point at a structure that r²SCAN relaxed in our DFT code, in a cell that a learned potential had quenched. A defect's structure is a minimum from a search about one site. It needn't be the lowest there, nor its charge the stable one. The cell has one defect for about 100 O, and a uniform background cancels any charge. Its O are matched to the perfect film's by the least movement, which also names any vacant site, and a distance from the defect is from the nearest of that site and its H. r²SCAN and LAK are meta-GGAs, and HSE06 is a screened hybrid. A quadrupole coupling, as NMR sees it, is C_Q = eQV_zz/h, where V_zz is the largest principal value in size of the electric field gradient at the nucleus, with the atoms at rest and no spin. η is that tensor's asymmetry, from 0 to 1, and near 1 the sign of C_Q means little. Q is 2.85783 for ²H, −25.58 for ¹⁷O, 772 for ¹¹⁵In, 107 for ⁷¹Ga and 122 for ⁶⁷Zn, in mb (Pyykkö, Mol. Phys. 116, 1328, 2018), the last good to 8%. The cores are frozen, so their polarisation is left out. The atoms described are any H, any hydroxyl's O, the nearest metal to any H on metal and, where electrons are trapped, the nearby metal or pair of metals whose spheres gain most s electrons in r²SCAN. Beside an H, those must also match the metals that hold the electrons in our DFT code. If that leaves no O or no metal, the most changed one is added, which is that within 4 Å whose 1s level the defect moves most, up or down. In, Ga and Zn count as bonded to O within 2.65, 2.35 and 2.5 Å, and to H within 2.45, 2.2 and 2.25, and H to O within 1.3.", "film's_making": "The film is modelled by 8 cubic, periodic and stoichiometric cells of 154 atoms, with no surface and no hydrogen of their own. A learned potential cooled each from a melt, at 10 K/ps from 1,900 to 700 K, at no pressure. r²SCAN relaxed the cells to zero pressure, though a cube keeps a shear stress of about 1 GPa, and aged them: it put a vacancy (neutral, and +2) or a proton at each O, or a hydride beside each metal atom, relaxed, undid that and relaxed again, and kept any form that was over 0.04 eV lower with no O–O or metal–metal bond. A wider search can still find lower ones. A sputtered or ALD film isn't made so, and its structure may differ.", "known_errors": "Against PySCF's r²SCAN with all electrons in 11 small molecules, the gradients at In, Ga and Zn were on average 10 to 12% too small with the usual potentials, and 2 to 4% with semicore ones, which free the next s and p shells. With either they were about 4% too small at O, and 3% too large at H. In four cells of amorphous InGaZnO₄, semicore potentials raised In's by 10%, Ga's by 9% and Zn's by 4%. No value here is corrected for that. In five defects' cells with the usual potentials, a cutoff of 600 eV or four k-points moved an element's in r²SCAN by under 1% on average. No larger cell was tried, and no second code has repeated a film.", "lab_check": "Against seven measured couplings of Zn, Ga and O in crystalline oxides and hydroxides, r²SCAN's median miss was 20%, which misses our bar of 15%, LAK's 20% and HSE06's 18%. r²SCAN's were 20 to 26% too small at three Ga, 43% at the one Zn, and up to 17% too large at three O. With semicore potentials, which we tried afterwards, its median miss was 18%. We found none at In or H, or in a film.", "series": "Quadrupole couplings: added H atoms in amorphous In–Ga–Zn oxide (In:Ga:Zn = 1:3:6)", "cell": {"name": "cell 7, site 151", "atoms_with_no_defect": "In7 Ga21 Zn42 O84", "side_Å": 12.59, "film's_density_g/cm³": 5.44}, "charge": "−1", "hydrogen_is": "a hydroxyl", "atoms_within_4_Å_of_the_defect_or_described_below,_by_their_numbers_in_this_cell,_xyz_in_Å": "H 154: 0.00 0.00 0.00; O 96: 0.63 0.62 -0.47; O 75: -0.95 -1.13 0.75; Zn 64: 2.33 0.36 0.46; O 151: -1.84 1.47 -0.45; In 4: -2.34 -0.60 -0.83; O 114: 1.91 -1.71 0.16; Ga 22: 0.28 -2.52 0.57; Ga 12: -0.16 2.53 -0.61; Zn 53: 1.37 -0.03 -2.31; O 98: -1.04 -1.15 -2.40; Zn 55: -1.12 -0.74 2.69; O 111: 1.66 1.53 2.32; O 126: 2.88 1.20 -1.66; O 143: -0.50 3.42 0.99; Zn 32: -2.97 1.79 1.04; O 116: -0.19 -3.65 -0.87; O 90: 1.96 -1.88 -2.74; O 135: 0.56 -0.88 3.74; Ga 14: 2.04 2.95 -1.66; Ga 10: 2.61 -2.70 -1.25; O 152: -3.58 -0.14 1.68", "about_this_form": ["Its H is bonded as at charge +1, and metals nearby trap the two further electrons. Except in Ga-rich films with no In, such forms nearly always lie over their site's form at +1 in HSE06, even with the Fermi level at the conduction edge."], "nuclei": [{"nucleus": "²H of atom 154", "is": "a hydroxyl's H", "neighbours_(and_how_many_O_each_metal_has)": "nearest O at 0.995 and 1.65 Å; its O has Zn at 1.96 Å (5 O), Ga at 2.07 Å (4 O), Zn at 2.09 Å (4 O)", "C_Q_MHz": {"r²SCAN": 0.199, "LAK": 0.197, "HSE06": 0.2}, "η": {"r²SCAN": 0.05, "LAK": 0.06, "HSE06": 0.05}}, {"nucleus": "¹⁷O of atom 96", "is": "a hydroxyl's O", "neighbours_(and_how_many_O_each_metal_has)": "Zn at 1.96 Å (5 O), Ga at 2.07 Å (4 O), Zn at 2.09 Å (4 O); H at 0.995 Å", "from_the_defect_Å": 1.0, "in_the_perfect_film": "Ga at 1.84 Å (4 O), Ga at 1.86 Å (4 O), Zn at 1.99 Å (4 O)", "moved_from_there_Å": 1.45, "in_the_perfect_film_in_r²SCAN": {"C_Q_MHz": 5.18, "η": 0.23}, "C_Q_MHz": {"r²SCAN": -3.55, "LAK": -3.84, "HSE06": -3.64}, "η": {"r²SCAN": 0.21, "LAK": 0.18, "HSE06": 0.21}}, {"nucleus": "⁷¹Ga of atom 14", "is": "a metal with a share of the trapped electrons", "neighbours": "O at 1.86, 1.87 and 1.94 Å; nearest metal Ga at 2.47 Å", "from_the_defect_Å": 3.95, "in_the_perfect_film": "O at 1.82, 1.82, 1.84 and 1.86 Å; nearest metal Zn at 2.92 Å", "moved_from_there_Å": 0.58, "s_electrons_gained_in_r²SCAN": 0.11, "in_the_perfect_film_in_r²SCAN": {"C_Q_MHz": 10.8, "η": 0.67}, "C_Q_MHz": {"r²SCAN": -15.8, "LAK": -17.7, "HSE06": -17.4}, "η": {"r²SCAN": 0.54, "LAK": 0.49, "HSE06": 0.5}}, {"nucleus": "⁷¹Ga of atom 12", "is": "a metal with a share of the trapped electrons", "neighbours": "O at 1.87, 1.99, 2.00 and 2.07 Å; nearest metal Ga at 2.47 Å", "from_the_defect_Å": 2.6, "in_the_perfect_film": "O at 1.82, 1.84, 1.85 and 1.86 Å; nearest metal Zn at 2.94 Å", "moved_from_there_Å": 0.28, "s_electrons_gained_in_r²SCAN": 0.05, "in_the_perfect_film_in_r²SCAN": {"C_Q_MHz": 12.0, "η": 0.62}, "C_Q_MHz": {"r²SCAN": -19.5, "LAK": -21.0, "HSE06": -20.8}, "η": {"r²SCAN": 0.71, "LAK": 0.68, "HSE06": 0.68}}], "other_atoms_within_4_Å": {"columns": "the atom (and its neighbours), its distance from the defect in Å, C_Q in MHz in the perfect film in r²SCAN, the same here in r²SCAN, LAK and HSE06, and η here in r²SCAN", "rows": ["O 75 (InGaZn) 1.65 4.75 3.95 3.75 4.11 0.24", "Zn 64 (5 O, was 4 O) 2.40 23.8 -36.8 -37.3 -38.2 0.28", "O 151 (InGaZn2) 2.40 2.69 2.40 2.30 2.47 0.80", "In 4 (5 O) 2.55 84 147 147 155 0.28", "O 114 (Ga2Zn) 2.57 5.74 5.03 4.75 5.22 0.18", "Ga 22 (4 O) 2.59 8.5 -7.5 -7.5 -7.7 0.78", "Zn 53 (4 O) 2.69 -23.5 13.8 14.3 14.2 0.93", "O 98 (InGaZn) 2.86 4.95 3.65 3.48 3.77 0.61", "Zn 55 (4 O) 3.01 18.7 18.7 19.0 19.0 0.55", "O 111 (Ga2Zn) 3.24 5.60 5.62 5.20 5.87 0.69", "O 126 (GaZn3, was GaZn2) 3.53 3.16 1.89 1.75 1.93 0.89", "O 143 (Ga2Zn) 3.60 5.14 5.17 4.89 5.34 0.45", "Zn 32 (4 O) 3.62 22.4 -28.9 -29.3 -30.3 0.68", "O 116 (Ga2Zn) 3.76 3.93 4.13 3.87 4.28 0.80", "O 90 (Ga2Zn) 3.86 5.49 5.24 4.88 5.45 0.19", "O 135 (GaZn3) 3.89 -2.26 -2.44 -2.29 -2.56 0.75", "Ga 10 (4 O) 3.95 18.3 16.1 16.0 16.6 0.59", "O 152 (InZn3) 3.96 2.89 2.86 2.75 2.98 0.34"]}, "run_times": ["r²SCAN ground state, with core levels and field gradients, in VASP, 2 runs (154 to 155 atoms): 504 to 679 s each on 16 vCPUs (AMD EPYC).", "LAK ground state, with core levels and field gradients, in VASP (155 atoms): 695 s on 16 vCPUs (AMD EPYC).", "HSE06 ground state, with core levels and field gradients, in VASP (155 atoms): 2,694 s on 16 vCPUs (AMD EPYC)."]}